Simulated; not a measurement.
{"step": "CHCHCHCHC* → CHCHCHC* + CH*", "face": "CsCl-type RuSi(110)", "about": "Part of a network of reactions for the thermal atomic layer deposition of RuSi on itself. The slab was cut from the crystal at rev-vdW-DF2's lattice (a = 2.931 Å), and is 6.3 Å thick, with its lowest 50% of atoms held and Ru and Si outermost. In rev-vdW-DF2 it had the lowest surface energy of 8 endings of 5 low-index faces that aren't polar, each in its smallest cell, at chemical potentials midway between those of the film's equilibria with its two neighbouring solids. In rev-vdW-DF2's tests of this slab with Cl, CO and an adatom, a finer k-mesh than the energies' moved an energy of adsorption by up to 0.03 eV (1.5%), a wider cell (where the site was the same) by 0.02 eV (1.1%), and more held layers by 0.04 eV (2.2%), where the percentages are of those energies' mean size. The film is taken to be this form of the crystal, though it may grow in another, or be amorphous.", "method": "Plane-wave PAW DFT in our DFT code. rev-vdW-DF2 made the structures and vibrations, from starts that learned potentials proposed, and r²SCAN+rVV10, optB88-vdW and RPBE are single points on those structures. optB88-vdW is close kin to rev-vdW-DF2, so their agreement shows little, and RPBE has no dispersion, so it binds large fragments too weakly. A star marks what is adsorbed. Each fragment is alone in its cell on a clean face, where a film that grows is crowded and rough. Energies are electronic, with no zero-point energy unless they say so. The slab is Ru32Si32, with its lowest 32 atoms held, in a cell of 0.97 nm² by 22.5 Å, with a dipole correction. Its k-mesh is 2×2 shifted for structures and 3×3 for energies, which are extrapolated from a Gaussian smearing of 0.2 eV. Each energy had a search for lower electronic states. rev-vdW-DF2's also tested for a magnet, and the other methods have spin only where it found one. Wavenumbers are with the slab held still, so by the reduced mass the stretch of a bond to one of its atoms is too low, by up to about half where that atom is much the lighter. Reactants and products are each at their lowest found, and apart, from runs that aren't among those timed here. Atoms count as bonded within 1.22 times the sum of their covalent radii plus 0.1 Å, and hollows of different stacking aren't told apart.", "search": "The learned potential PET-MAD began 18 scans and 40 guesses with the bonds half made, and refined the lowest, which it also tried at 24 other places. Another learned potential climbed from 32 copies of the lowest tops. DFT tried 2 of the lowest paths, and a lower one may exist. Moves between sites and conformers are taken to be faster than the step. One calculator jumped between all these structures, which is the likely cause of any warning on its trajectory's energy.", "known_errors": ["Against 15 barriers of small molecules on Ru, Rh, Ir and NiAl, derived from measurements (three are those of functionals that match molecular beams, one of them RPBE), the mean absolute error was 0.41 eV (46% of the mean size) in rev-vdW-DF2, 0.50 (55%) in r²SCAN+rVV10, 0.35 (39%) in optB88-vdW and 0.16 (18%) in RPBE. On average rev-vdW-DF2 put the 7 from the gas 0.56 eV (77%) too low, the 5 splittings on the surface 0.29 eV (31%) too low and the 3 recombinations 0.28 eV (22%) too high. In rev-vdW-DF2, 29 differences between them of over 0.2 eV (0.87 on average) were 58% off, and 86% had the right sign. So rev-vdW-DF2 missed our pass mark (0.2 eV and 25%, with differences under 50% off and 85% right in sign). RPBE met it. Trends between faces are barely tested. No measured case had a halogen, a precursor or a large ligand, or was on Mo or a silicide.", "A random 162 steps were searched again on PET-MAD alone, about three times as hard and from another seed. In rev-vdW-DF2 its top was over 0.1 eV lower (about 14% of a typical barrier) in 24, and that much higher in 11. Only 10 of the lower ones were converged saddles that lead to the products, and those were at most 0.5 eV lower.", "As a test of the program alone, VASP made r²SCAN+rVV10 single points on the same structures for 1099 steps of smaller fragments without spin. Its barriers differed from our DFT code's by a mean 0.004 eV (0.6% of their mean size), and by at most 0.03."], "outcome": "The top is a saddle that was converged on DFT's forces, with a negative curvature along its mode. DFT relaxations from its two sides gave the structures before and after it. Those could stop at 0.05 eV/Å, so either may be a shelf and no true minimum.", "top_above_the_reactants_eV": {"rev-vdW-DF2": 1.14, "r²SCAN+rVV10": 1.22, "optB88-vdW": 1.41, "RPBE": 1.35, "range": "0.27 eV, 21% of their mean size (0.27 eV without RPBE)"}, "reaction_energy_eV": {"rev-vdW-DF2": 0.71, "r²SCAN+rVV10": 0.69, "optB88-vdW": 0.98, "RPBE": 1.12, "range": "0.43 eV, 49% of their mean size (0.29 eV without RPBE)", "signs": "agree"}, "rates": {"about": "By transition-state theory, at kT/h over the highest in free energy of the top and the two sides, with no tunnelling, diffusion or count of equivalent paths. Where two fragments meet, a constant is per site, and is to be multiplied by both coverages. The adsorbate's atoms vibrate harmonically on a rigid slab, with imaginary modes and those under 50 cm⁻¹ raised to that, which understates the entropy of what is loosely bound.", "°C": [200, 300, 400], "forward": {"rev-vdW-DF2_zero_point_change_to_the_top_eV": -0.08, "rev-vdW-DF2_prefactor_over_the_top_at_300_°C_per_s": "2.8e+12", "log10_rate_constant_per_s": {"rev-vdW-DF2": [1.1, 3.1, 4.6], "r²SCAN+rVV10": [0.2, 2.4, 3.9], "optB88-vdW": [-1.8, 0.7, 2.5], "RPBE": [-1.2, 1.2, 2.9], "range": [2.9, 2.4, 2.1], "range_without_RPBE": [2.9, 2.4, 2.1]}}, "backward": {"rev-vdW-DF2_zero_point_change_to_the_top_eV": 0.0, "rev-vdW-DF2_prefactor_over_the_top_at_300_°C_per_s": "8.8e+12", "log10_rate_constant_per_s": {"rev-vdW-DF2": [8.4, 9.2, 9.8], "r²SCAN+rVV10": [7.3, 8.3, 9.0], "optB88-vdW": [8.4, 9.2, 9.8], "RPBE": [10.4, 10.9, 11.2], "range": [3.1, 2.6, 2.2], "range_without_RPBE": [1.1, 0.9, 0.8]}}}, "in_rev-vdW-DF2": {"apart": {"CHCHCHCHC*": "C to 2 Ru and 1 Si; C to 1 Ru; C to 1 Ru and 1 Si", "CH*": "C to 2 Ru and 1 Si", "CHCHCHC*": "C to 2 Ru and 1 Si; C to 1 Ru (×2); C to 1 Ru and 1 Si"}, "along_the_path": {"before": {"eV_against_the_top_on_the_structures_mesh": -0.63, "parting_C6–C8_Å": 1.45, "bonded": "C to 2 Ru and 1 Si (×2); C to 1 Ru"}, "top": {"eV_against_the_top_on_the_structures_mesh": 0.0, "parting_C6–C8_Å": 1.98, "bonded": "C to 2 Ru and 1 Si (×2); C to 1 Ru"}, "after": {"eV_against_the_top_on_the_structures_mesh": -0.71, "parting_C6–C8_Å": 3.08, "bonded": "C to 2 Ru and 1 Si (×2); C to 1 Ru; C to 1 Ru and 1 Si"}}, "at_the_top": {"bonds_to_the_slab_Å": {"C1–Si(s)": [1.84], "C1–Ru(s)": [2.09, 2.12], "C6–Ru(s)": [2.06], "C8–Si(s)": [1.87], "C8–Ru(s)": [2.11, 2.16]}, "own_bonds_Å": {"C1–C2": 1.42, "C2–H3": 1.09, "C2–C4": 1.38, "C4–H5": 1.09, "C4–C6": 1.41, "C6–H7": 1.09, "C8–H9": 1.1}, "bader_charge_e": -2.01, "bader_charges_e": {"C1": -1.03, "C2": -0.0, "H3": 0.05, "C4": -0.01, "H5": 0.03, "C6": -0.15, "H7": 0.03, "C8": -1.04, "H9": 0.1}, "work_function_eV": {"clean": 5.14, "with_it": 4.48}, "d_band_centre_of_the_bonded_atoms_when_clean_eV": -1.33, "largest_move_of_a_slab_atom_Å": 0.33, "wavenumbers_cm-1": "256i 167 205 356 370 415 433 471 503 559 602 621 740 799 867 891 950 1069 1097 1162 1219 1394 1439 3029 3033 3055 3073", "structure_Å": "C1 0.00 0.00 1.10; C2 0.12 -0.06 2.51; H3 0.20 0.85 3.10; C4 0.12 -1.33 3.05; H5 0.24 -1.53 4.12; C6 -0.04 -2.38 2.12; H7 0.04 -3.41 2.49; C8 -1.78 -2.54 1.18; H9 -2.18 -2.63 2.20; Si(s) -1.22 0.81 -0.02; Ru(s) -0.02 -1.88 0.11; Ru(s) 1.60 0.55 -0.12; Si(s) -2.87 -1.55 0.04; Ru(s) -1.76 -4.20 -0.12"}}, "notes_on_the_results": {"doubts": ["CHCHCHCHC* moves an atom of the slab by 1.34 Å, so it doesn't simply lie on the face as that was cut.", "The minimum just after the top lies 0.22 eV below the products apart, so the way back from there is that much higher."]}, "run_times": ["a search for a fragment's poses with the learned potential PET-MAD (73 atoms): 448 s on 16 vCPUs (Intel Xeon).", "a search for a step's saddles with the learned potential PET-MAD (73 atoms): 505 s on 16 vCPUs (AMD EPYC).", "rev-vdW-DF2 search for a saddle and its ends in our DFT code, with the learned potential PET-MAD choosing the steps (73 atoms): 589 s on 16 vCPUs (Intel Xeon).", "rev-vdW-DF2 relaxation of a slab in our DFT code (64 atoms): 22 s on 16 vCPUs (AMD EPYC).", "rev-vdW-DF2 single point on a slab in our DFT code, with a search for lower electronic states, 3 runs (64 to 73 atoms): 13 to 185 s each on 16 vCPUs (AMD EPYC).", "r²SCAN+rVV10 single point on a slab in our DFT code, with a search for lower electronic states, 2 runs (64 to 73 atoms): 57 to 75 s each on 16 vCPUs (AMD EPYC).", "optB88-vdW single point on a slab in our DFT code, with a search for lower electronic states, 2 runs (64 to 73 atoms): 25 to 30 s each on 16 vCPUs (AMD EPYC).", "RPBE single point on a slab in our DFT code, with a search for lower electronic states, 2 runs (64 to 73 atoms): 15 to 31 s each on 16 vCPUs (AMD EPYC).", "searches for saddles and their ends with a learned potential, and not DFT (73 atoms): 19 s on one shared H100.", "rev-vdW-DF2 force constants of an adsorbate by finite differences in our DFT code, 2 runs (73 atoms): 170 to 383 s each on 16 vCPUs (AMD EPYC)."]}